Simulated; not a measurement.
{"formula": "C9H6CrO3", "space_group": "P2_1/m", "property": "refractive index and optical absorption", "method": {"name": "r²SCAN+rVV10 by independent particles, moved to HSE06's gap, without excitons, local fields, phonons or spin–orbit coupling", "program": "dft", "known_error": "In our tests on three crystals of molecules or rare-gas atoms the refractive index was 6 to 9% too high, partly because their relaxed cells are denser than the measured ones."}, "notes": ["The onsets rest on HSE06's gap, which is too narrow in such crystals, and leave out excitons, which lower a real edge and so take back much of that error, or reverse it. In our two tests, that gap lay 0.3 and 0.4 eV above the measured edge of absorption.", "Coordinates of k are in the reciprocal axes of the conventional cell.", "The remaining notes are on the crystal's structure and ground state.", "In a crystal of molecules, the gap in r²SCAN+rVV10 was typically 35 to 45% narrower than by G₀W₀ in our tests."], "values": {"refractive_index_at_long_wavelengths": 1.92, "electronic_permittivity": 3.7, "refractive_index_at_589_nm": 2.0, "refractive_index_at_589_nm_by_polarisation": {"along b": 1.94, "at 27° from a": 1.96, "at 17° from c": 2.09}, "birefringence_at_long_wavelengths": 0.103, "birefringence_at_589_nm": 0.148, "abbe_number": 17, "onset_of_direct_absorption_at_1_per_μm_eV": 4.24, "onset_above_band_gap_eV": 0.06, "onset_of_direct_absorption_at_10_per_μm_eV": 4.3, "direct_absorption_at_589_nm_per_μm": 0, "efficiency_of_an_ideal_solar_cell_0.5_μm_thick_by_direct_absorption_percent": 0.0}, "structure": {"cell": {"a": 5.878, "b": 10.782, "c": 6.422, "beta": 99.8}, "sites": [["Cr", "2e", 0.1669, 0.25, 0.4828], ["H", "4f", 0.1074, 0.0187, 0.7316], ["H", "4f", 0.2559, 0.6345, 0.3968], ["H", "4f", 0.4698, 0.1351, 0.8642], ["C", "2e", 0.944, 0.25, 0.2491], ["C", "4f", 0.099, 0.6843, 0.3358], ["C", "4f", 0.1053, 0.1192, 0.7369], ["C", "4f", 0.3115, 0.1851, 0.8108], ["C", "4f", 0.3252, 0.1347, 0.3592], ["O", "2e", 0.7957, 0.25, 0.1048], ["O", "4f", 0.4275, 0.0631, 0.2759]], "relaxed_in": "r²SCAN+rVV10", "starting_structure": "a measured one from the Crystallography Open Database"}, "ground_state": {"method": "r²SCAN+rVV10", "program": "dft", "energy_above_hull_meV_per_atom": 354, "magnetic_order": "none"}, "notes_on_the_results": {"notes": ["Every transition is moved up by 0.85 eV, which makes the least direct gap 4.24 eV, as in HSE06. The band gap in HSE06 is 4.17 eV, and without phonons nothing is absorbed between the two.", "The transition across r²SCAN+rVV10's least direct gap, at the zone-boundary point k = (0.5, 0, 0), is weak: its Kane energy 2|p|²/m is 0.75 eV, as a mean over polarisations. That is summed over the 4 transitions within about 0.03 eV of the lowest. The first transition at that point whose mean Kane energy is 1 eV or more lies 0.37 eV higher. But absorption is strong just above that gap, so the transition across the least direct gap doesn't describe the edge.", "Some polarisation reaches 1 per μm at 4.24 eV, and at 4.34 eV all of them do, a spread of 0.10 eV. The first polarisation lies at 15° from c and the last at 27° from a, 88° apart.", "Up to 11 eV, the mean ε₂, smoothed by 0.1 eV, has 5 peaks, of which the lowest in energy and the most prominent are 7.1 at 4.5 eV, 4.5 at 5.0 eV, 8.3 at 6.0 eV and 7.4 at 7.3 eV."]}, "run_times": {"this_property": ["HSE06 single point with band energies (38 atoms, 20 k-points, bands at 6 k-points): 16 s on 16 vCPUs (AMD EPYC).", "r²SCAN+rVV10 single point with independent-particle optics (38 atoms, 48 k-points, 24-point k-mesh for the optics, 180 bands, k·p interpolation between the k-points): 34 s on 16 vCPUs (AMD EPYC).", "r²SCAN+rVV10 single point with independent-particle optics (38 atoms, 48 k-points, 1 k-point for the optics, 65 empty bands): 22 s on 16 vCPUs (AMD EPYC).", "Together these used 19 vCPU-minutes."]}}